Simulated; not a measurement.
{"formula": "Ca(OH)Cl", "space_group": "P6_3mc", "property": "point defect", "of": {"defect": "Mn on Ca's site"}, "method": {"name": "HSE06 supercell at one k-point, with the atoms held where r²SCAN left them after a search in PBEsol, and corrected for its size", "program": "VASP 6.6.1, with our DFT code for the band gap and the permittivities, and pydefect 0.10.1 for the correction", "known_error": "Twelve levels of V to Ni in five semiconductors, none an oxide or halide, lay 0.2 eV too near the valence band on average and up to 0.75."}, "notes": ["Charges from +3 to −3 were calculated, in a supercell of 56 atoms whose images lie 10.2 Å apart. There, at one mean-value k-point, away from Γ, VASP relaxed 45 defect structures with PBEsol, and then, with r²SCAN, the best at each charge that the defect held. A relaxation stops, often at its first step in the second functional, once it is predicted to gain under 4 meV more in the first or 8 meV in the second, and that gain is counted. One that runs out of steps may have up to 50 meV left. The size correction (after Kumagai and Oba) uses a static permittivity of 6.2 to 7.0 by axis.", "The remaining notes are on the crystal's structure and ground state.", "The gap in r²SCAN is typically 20 to 30% too narrow, by our tests."], "caution": "Some of these results are doubtful; see the notes after them.", "values": {"host_band_gap_eV": 6.89, "stable_charges": [2, 1, 0, -3], "transition_levels": [{"charges": "+2/+1", "above_valence_band_eV": 0.66, "below_conduction_band_eV": 6.23}, {"charges": "+1/0", "above_valence_band_eV": 1.8, "below_conduction_band_eV": 5.1}, {"charges": "0/-3", "above_valence_band_eV": 6.62, "below_conduction_band_eV": 0.28}]}, "structure": {"cell": {"a": 3.866, "c": 9.81}, "sites": [["Ca", "2b", "1/3", "2/3", 0], ["O", "2a", 0, 0, 0.0667], ["H", "2a", 0, 0, 0.1652], ["Cl", "2b", "1/3", "2/3", 0.3164]], "relaxed_in": "r²SCAN", "starting_structure": "a calculated one from the Materials Project"}, "ground_state": {"method": "r²SCAN", "program": "our DFT code", "energy_above_hull_meV_per_atom": 0, "magnetic_order": "none"}, "notes_on_the_results": {"notes": ["VASP then ran HSE06 on seven of the defect's structures and on the perfect cell, with the atoms held. Those are the states that were stable in r²SCAN or might become so, with any other spin that lay lowest in PBEsol but that neither of the two could hold, and the hybrid hasn't tested any other charge. The valence-band top is the perfect cell's highest level, moved by r²SCAN's step from its k-point to the true top, and the gap of 6.9 eV is HSE06's by our DFT code.", "As the Fermi level rises through the gap, the defect's charge goes from +2 to +1, then 0, then −3. (+2/+1) lies 0.66 eV above the valence-band top and 6.23 eV below the conduction-band bottom. (+1/0) lies 1.80 eV above the valence-band top and 5.10 eV below the conduction-band bottom. (0/−3) lies 6.62 eV above the valence-band top and 0.28 eV below the conduction-band bottom. It takes more than one electron at once (negative U), and there the charge −1 lies 0.30 eV higher and −2 lies 0.47 eV higher.", "Counting from the valence-band top, the study from r²SCAN's energies, in the same gap, has (+2/+1) at 1.18 eV; (+1/0) at 2.15 eV; (0/−3) at 6.44 eV.", "At a charge of +2, with three unpaired electrons and 92% of the atoms' spin on one Mn, it has 3 O at 1.88 Å, 3 H at 2.38 Å and 3 Cl at 2.37 Å, where Ca had 3 O at 2.33 Å, 3 H at 2.76 Å and 4 Cl at 2.87 to 3.10 Å (of which 1 Cl is now 3.61 Å away), and lies 0.4 Å off the site, and 3 H atoms have moved 0.8 Å towards the defect's site. At a charge of +1, with four unpaired electrons and 94% of the atoms' spin on one Mn, it has 3 O at 1.94 to 2.14 Å, 3 H at 2.41 to 2.60 Å and 3 Cl at 2.41 to 2.75 Å, where Ca had 3 O at 2.33 Å, 3 H at 2.76 Å and 4 Cl at 2.87 to 3.10 Å (of which 1 Cl is now 3.57 Å away), and lies 0.3 Å off the site, and 2 H atoms have moved 0.7 Å towards the defect's site. At a charge of 0, with five unpaired electrons and 97% of the atoms' spin on one Mn, it has 3 O at 2.16 Å, 3 H at 2.58 Å and 3 Cl at 2.73 Å, where Ca had 3 O at 2.33 Å, 3 H at 2.76 Å and 4 Cl at 2.87 to 3.10 Å (of which 1 Cl is now 3.42 Å away). At a charge of −3, with four unpaired electrons and 97% of the atoms' spin on one Mn, it has 2 H at 1.89 to 2.95 Å, 2 O at 2.01 to 2.52 Å and 2 Cl at 2.49 Å, where Ca had 3 O at 2.33 Å, 3 H at 2.76 Å and 4 Cl at 2.87 to 3.10 Å (of which 2 O are now 4.77 Å away, 2 H are now 5.03 to 5.07 Å away and 2 Cl are now 4.04 to 5.67 Å away), and lies 2.9 Å off the site, and one H atom has moved 2.1 Å off its site.", "In HSE06 some of the charge is in a band at a charge of +3, so that state is left out.", "At a charge of −3 at least one starting structure didn't settle, or rearranged the whole cell, and is left out. Where Mn has a partly filled d or f shell, its levels are less sure, since its structures and spins come from semilocal functionals, and a hybrid too can misplace such a shell. That near the conduction-band bottom, and at so high a charge, (0/−3) may not lie in the gap at all, given the error of the correction for the cell's size.", "At a charge of −3 it has moved so far that it is really an interstitial beside a vacancy. Only the nearest neighbours are listed, so longer bonds may be left out.", "HSE06 often makes so wide a gap too narrow, by a few tenths of an eV or, in the widest, by over 2 eV, so levels may lie further from one edge or both than is given, and one just inside the true gap may be missed."]}, "run_times": {"this_property": ["Our DFT code, r²SCAN single point (8 atoms, 108 k-points): 7 s on 4 vCPUs (Intel Xeon).", "Our DFT code, HSE06 single point with band energies (8 atoms, 50 k-points, bands at 1 k-point): 7 s on 16 vCPUs (AMD EPYC).", "Our DFT code, r²SCAN single point with band energies (8 atoms, 192 k-points, bands at 4 k-points): 8 s on 4 vCPUs (Intel Xeon).", "Our DFT code, r²SCAN DFPT Γ-point phonons, permittivity and Born charges with their ground state (8 atoms, 108 k-points, further k-points of its own for the field's response): 23 s on 4 vCPUs (AMD EPYC).", "pydefect, finite-size charge corrections, 54 runs: 1 to 3 s each on 4 vCPUs, summing to 94 s.", "Its runs, timed or not, include those on the perfect crystal, and the semilocal search for the defect's structures."]}}